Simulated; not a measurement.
{"series": "On HfF₄(100) with one added HfF₄ unit, one Hf atom takes one acac after another", "what_changes": "their number", "about": "These values are gathered from the members' own records, and the series may have further members that aren't given here. A pair of members is compared in the methods that have both. The methods disagree on it if two put it in opposite orders, each by more than any stated margin, and it's otherwise too close to tell if one is within that margin. Signs are counted likewise. A percentage is null where the mean size is within the margin. Agreement between methods doesn't show that they're right.", "quantities": [{"quantity": "the energy to take up the last ligand from its acid, in eV", "methods_and_checks": ["A model of a step in thermal atomic layer etching. Materials and reagents are varied systematically, so this pair needn't be a known or workable etch. Each value is the energy of its equation's right side less the left, so a large positive one is a very unfavourable step. What isn't in square brackets is a gas. Each gas is the one written molecule, though some would condense or form dimers, as those of Al and Ga do strongly. Plane-wave PAW DFT, with no zero-point terms. Learned potentials proposed the structures, r²SCAN+rVV10 converged them, and any other method is a single point on those. RPBE has no dispersion term, so can put a state that dispersion binds, as it does a large adsorbed molecule, far too high. This sort missed our check against the temperatures at which chlorosilanes and TiCl₄ begin to etch fluoride powders, which tests only an order. Over 17 cases, the energy of an atom's whole removal from one flat face in r²SCAN+rVV10 put 28 of 38 like pairs (74%) in the measured order, where the mark was 75% and chance gives 50%. Those cases rest on seven slabs, and no other ligand or sort of surface was tested. With two or more ligands on the atom, one search alone can miss a far lower form. "], "members": [{"member": "1", "note": "[surface] + Hacac → [Hf with 1 acac] + HF. It starts from a rebuilt surface, 0.09 eV below the prepared one in r²SCAN+rVV10, in which the Hf atom has 6 F as neighbours. HSE06-D3(BJ), rev-vdW-DF2 and above all RPBE put the prepared surface below the rebuilt one, which shifts their values wherever only one side is rebuilt. acac is acetylacetonate.", "r²SCAN+rVV10": -1.0, "HSE06-D3(BJ)": -1.35, "ωB97M-V": -1.06}, {"member": "2", "note": "[Hf with 1 acac] + Hacac → [Hf with 2 acac] + HF. It starts from a rebuilt surface, 0.09 eV below the prepared one in r²SCAN+rVV10, in which the Hf atom has 6 F as neighbours. HSE06-D3(BJ), rev-vdW-DF2 and above all RPBE put the prepared surface below the rebuilt one, which shifts their values wherever only one side is rebuilt. With 2 acac, 1 of the surface's own F has gone to a new site, and that state's energy includes this, on which the methods can differ much. acac is acetylacetonate.", "HSE06-D3(BJ)": -0.42, "rev-vdW-DF2": -0.26, "ωB97M-V": -0.62}, {"member": "3", "note": "[Hf with 2 acac] + Hacac → [Hf with 3 acac] + HF. It starts from a rebuilt surface, 0.09 eV below the prepared one in r²SCAN+rVV10, in which the Hf atom has 6 F as neighbours. HSE06-D3(BJ), rev-vdW-DF2 and above all RPBE put the prepared surface below the rebuilt one, which shifts their values wherever only one side is rebuilt. With 2 acac, 1 of the surface's own F has gone to a new site, and that state's energy includes this, on which the methods can differ much. acac is acetylacetonate. By a learned potential, the surface with 3 acac on its Hf atom and 3 F fewer is metastable by about 0.3 eV. Its own record lists a doubt.", "r²SCAN+rVV10": -0.31, "HSE06-D3(BJ)": -0.3, "rev-vdW-DF2": -0.09, "RPBE": 1.22, "ωB97M-V": -0.48}, {"member": "4", "note": "[Hf with 3 acac] + Hacac → [Hf with 4 acac] + HF. It starts from a rebuilt surface, 0.09 eV below the prepared one in r²SCAN+rVV10, in which the Hf atom has 6 F as neighbours. HSE06-D3(BJ), rev-vdW-DF2 and above all RPBE put the prepared surface below the rebuilt one, which shifts their values wherever only one side is rebuilt. With 4 acac, the Hf atom has moved 2.2 Å from its place in the rebuilt surface, and is already partly removed. acac is acetylacetonate. By a learned potential, the surface with 3 acac on its Hf atom and 3 F fewer is metastable by about 0.3 eV. Its own record lists a doubt.", "r²SCAN+rVV10": 0.46, "HSE06-D3(BJ)": 0.48, "rev-vdW-DF2": 0.5, "ωB97M-V": 0.33}]}, {"quantity": "the energy for the atom to leave with its ligands, in eV", "methods_and_checks": ["A model of a step in thermal atomic layer etching. Materials and reagents are varied systematically, so this pair needn't be a known or workable etch. Each value is the energy of its equation's right side less the left, so a large positive one is a very unfavourable step. What isn't in square brackets is a gas. Each gas is the one written molecule, though some would condense or form dimers, as those of Al and Ga do strongly. Plane-wave PAW DFT, with no zero-point terms. Learned potentials proposed the structures, r²SCAN+rVV10 converged them, and any other method is a single point on those. RPBE has no dispersion term, so can put a state that dispersion binds, as it does a large adsorbed molecule, far too high. This sort missed our check against the temperatures at which chlorosilanes and TiCl₄ begin to etch fluoride powders, which tests only an order. Over 17 cases, the energy of an atom's whole removal from one flat face in r²SCAN+rVV10 put 28 of 38 like pairs (74%) in the measured order, where the mark was 75% and chance gives 50%. Those cases rest on seven slabs, and no other ligand or sort of surface was tested. With two or more ligands on the atom, one search alone can miss a far lower form. "], "members": [{"member": "1", "note": "[Hf with 1 acac] → [vacancy] + HfF₃(acac). It starts from a rebuilt surface, 0.09 eV below the prepared one in r²SCAN+rVV10, in which the Hf atom has 6 F as neighbours. HSE06-D3(BJ), rev-vdW-DF2 and above all RPBE put the prepared surface below the rebuilt one, which shifts their values wherever only one side is rebuilt.", "r²SCAN+rVV10": 2.91, "HSE06-D3(BJ)": 2.66, "rev-vdW-DF2": 2.3, "RPBE": 0.74, "ωB97M-V": 2.95}, {"member": "2", "note": "[Hf with 2 acac] → [vacancy] + HfF₂(acac)₂. It starts from a rebuilt surface, 0.09 eV below the prepared one in r²SCAN+rVV10, in which the Hf atom has 6 F as neighbours. HSE06-D3(BJ), rev-vdW-DF2 and above all RPBE put the prepared surface below the rebuilt one, which shifts their values wherever only one side is rebuilt. With 2 acac, 1 of the surface's own F has gone to a new site, and that state's energy includes this, on which the methods can differ much.", "r²SCAN+rVV10": 3.13, "HSE06-D3(BJ)": 2.83, "rev-vdW-DF2": 2.38, "ωB97M-V": 3.19}, {"member": "3", "note": "[Hf with 3 acac] → [vacancy] + HfF(acac)₃. It starts from a rebuilt surface, 0.09 eV below the prepared one in r²SCAN+rVV10, in which the Hf atom has 6 F as neighbours. HSE06-D3(BJ), rev-vdW-DF2 and above all RPBE put the prepared surface below the rebuilt one, which shifts their values wherever only one side is rebuilt. By a learned potential, the surface with 3 acac on its Hf atom and 3 F fewer is metastable by about 0.3 eV. Its own record lists a doubt.", "r²SCAN+rVV10": 3.7, "HSE06-D3(BJ)": 3.44, "rev-vdW-DF2": 2.83, "RPBE": -0.24, "ωB97M-V": 3.87}, {"member": "4", "note": "[Hf with 4 acac] → [vacancy] + Hf(acac)₄. It starts from a rebuilt surface, 0.09 eV below the prepared one in r²SCAN+rVV10, in which the Hf atom has 6 F as neighbours. HSE06-D3(BJ), rev-vdW-DF2 and above all RPBE put the prepared surface below the rebuilt one, which shifts their values wherever only one side is rebuilt. With 4 acac, the Hf atom has moved 2.2 Å from its place in the rebuilt surface, and is already partly removed. Its own record lists a doubt.", "r²SCAN+rVV10": 3.51, "HSE06-D3(BJ)": 3.26, "rev-vdW-DF2": 2.67, "ωB97M-V": 3.65}]}, {"quantity": "the energy of the whole removal from this site, in eV", "methods_and_checks": ["A model of a step in thermal atomic layer etching. Materials and reagents are varied systematically, so this pair needn't be a known or workable etch. Each value is the energy of its equation's right side less the left, so a large positive one is a very unfavourable step. What isn't in square brackets is a gas. Each gas is the one written molecule, though some would condense or form dimers, as those of Al and Ga do strongly. Plane-wave PAW DFT, with no zero-point terms. Learned potentials proposed the structures, r²SCAN+rVV10 converged them, and any other method is a single point on those. RPBE has no dispersion term, so can put a state that dispersion binds, as it does a large adsorbed molecule, far too high. This sort missed our check against the temperatures at which chlorosilanes and TiCl₄ begin to etch fluoride powders, which tests only an order. Over 17 cases, the energy of an atom's whole removal from one flat face in r²SCAN+rVV10 put 28 of 38 like pairs (74%) in the measured order, where the mark was 75% and chance gives 50%. Those cases rest on seven slabs, and no other ligand or sort of surface was tested. With two or more ligands on the atom, one search alone can miss a far lower form. "], "members": [{"member": "1", "note": "[surface] + Hacac → [vacancy] + HfF₃(acac) + HF. It starts from a rebuilt surface, 0.09 eV below the prepared one in r²SCAN+rVV10, in which the Hf atom has 6 F as neighbours. HSE06-D3(BJ), rev-vdW-DF2 and above all RPBE put the prepared surface below the rebuilt one, which shifts their values wherever only one side is rebuilt.", "r²SCAN+rVV10": 1.91, "HSE06-D3(BJ)": 1.31, "ωB97M-V": 1.89}, {"member": "2", "note": "[surface] + 2 Hacac → [vacancy] + HfF₂(acac)₂ + 2 HF. It starts from a rebuilt surface, 0.09 eV below the prepared one in r²SCAN+rVV10, in which the Hf atom has 6 F as neighbours. HSE06-D3(BJ), rev-vdW-DF2 and above all RPBE put the prepared surface below the rebuilt one, which shifts their values wherever only one side is rebuilt.", "r²SCAN+rVV10": 1.63, "HSE06-D3(BJ)": 1.05, "RPBE": -0.6}, {"member": "3", "note": "[surface] + 3 Hacac → [vacancy] + HfF(acac)₃ + 3 HF. It starts from a rebuilt surface, 0.09 eV below the prepared one in r²SCAN+rVV10, in which the Hf atom has 6 F as neighbours. HSE06-D3(BJ), rev-vdW-DF2 and above all RPBE put the prepared surface below the rebuilt one, which shifts their values wherever only one side is rebuilt. Its own record lists a doubt.", "r²SCAN+rVV10": 1.9, "HSE06-D3(BJ)": 1.37, "rev-vdW-DF2": 1.28, "ωB97M-V": 1.71}, {"member": "4", "note": "[surface] + 4 Hacac → [vacancy] + Hf(acac)₄ + 4 HF. It starts from a rebuilt surface, 0.09 eV below the prepared one in r²SCAN+rVV10, in which the Hf atom has 6 F as neighbours. HSE06-D3(BJ), rev-vdW-DF2 and above all RPBE put the prepared surface below the rebuilt one, which shifts their values wherever only one side is rebuilt. Its own record lists a doubt.", "r²SCAN+rVV10": 2.17, "HSE06-D3(BJ)": 1.67, "rev-vdW-DF2": 1.62, "ωB97M-V": 1.82}]}, {"quantity": "the energy of the whole removal from the bulk crystal, in eV", "methods_and_checks": ["A model of a step in thermal atomic layer etching. Materials and reagents are varied systematically, so this pair needn't be a known or workable etch. Each value is the energy of its equation's right side less the left, so a large positive one is a very unfavourable step. What isn't in square brackets is a gas. Each gas is the one written molecule, though some would condense or form dimers, as those of Al and Ga do strongly. Plane-wave PAW DFT, with no zero-point terms. Learned potentials proposed the structures, r²SCAN+rVV10 converged them, and any other method is a single point on those. RPBE has no dispersion term, so can put a state that dispersion binds, as it does a large adsorbed molecule, far too high. This sort missed our check against the temperatures at which chlorosilanes and TiCl₄ begin to etch fluoride powders, which tests only an order. Over 17 cases, the energy of an atom's whole removal from one flat face in r²SCAN+rVV10 put 28 of 38 like pairs (74%) in the measured order, where the mark was 75% and chance gives 50%. Those cases rest on seven slabs, and no other ligand or sort of surface was tested. With two or more ligands on the atom, one search alone can miss a far lower form. "], "members": [{"member": "1", "note": "[Hf's share of the crystal] + Hacac → HfF₃(acac) + HF.", "r²SCAN+rVV10": 2.43, "HSE06-D3(BJ)": 2.09, "rev-vdW-DF2": 1.8, "RPBE": 0.53, "ωB97M-V": 2.39}, {"member": "2", "note": "[Hf's share of the crystal] + 2 Hacac → HfF₂(acac)₂ + 2 HF.", "r²SCAN+rVV10": 2.15, "HSE06-D3(BJ)": 1.83, "rev-vdW-DF2": 1.63, "RPBE": 0.67, "ωB97M-V": 2.01}, {"member": "3", "note": "[Hf's share of the crystal] + 3 Hacac → HfF(acac)₃ + 3 HF. Its own record lists a doubt.", "r²SCAN+rVV10": 2.41, "HSE06-D3(BJ)": 2.14, "rev-vdW-DF2": 1.99, "RPBE": 1.46, "ωB97M-V": 2.21}, {"member": "4", "note": "[Hf's share of the crystal] + 4 Hacac → Hf(acac)₄ + 4 HF. Its own record lists a doubt.", "r²SCAN+rVV10": 2.68, "HSE06-D3(BJ)": 2.44, "rev-vdW-DF2": 2.33, "RPBE": 2.37, "ωB97M-V": 2.33}], "agreement": {"margin": 0.03, "all methods but RPBE": {"on_each_member's_sign": {"agree": 4, "disagree": 0}, "on_each_pair's_order": {"agree": 4, "disagree": 2}}, "all methods": {"on_each_member's_sign": {"agree": 4, "disagree": 0}, "on_each_pair's_order": {"agree": 3, "disagree": 3}}, "HSE06-D3(BJ) against r²SCAN+rVV10": {"on_each_member's_sign": {"agree": 4, "disagree": 0}, "on_each_pair's_order": {"agree": 5, "disagree": 0, "too_close_to_tell": 1}, "mean_difference": -0.293, "mean_absolute_difference_as_percent_of_the_mean_size": 12.1, "mean_absolute_difference_in_changes_between_members_as_percent_of_their_mean_size": 21.7}, "rev-vdW-DF2 against r²SCAN+rVV10": {"on_each_member's_sign": {"agree": 4, "disagree": 0}, "on_each_pair's_order": {"agree": 5, "disagree": 0, "too_close_to_tell": 1}, "mean_difference": -0.48, "mean_absolute_difference_as_percent_of_the_mean_size": 19.9, "mean_absolute_difference_in_changes_between_members_as_percent_of_their_mean_size": 58.4}, "ωB97M-V against r²SCAN+rVV10": {"on_each_member's_sign": {"agree": 4, "disagree": 0}, "on_each_pair's_order": {"agree": 4, "disagree": 1, "too_close_to_tell": 1}, "mean_difference": -0.183, "mean_absolute_difference_as_percent_of_the_mean_size": 7.5, "mean_absolute_difference_in_changes_between_members_as_percent_of_their_mean_size": 61.5}, "RPBE against r²SCAN+rVV10": {"on_each_member's_sign": {"agree": 4, "disagree": 0}, "on_each_pair's_order": {"agree": 4, "disagree": 1, "too_close_to_tell": 1}, "mean_absolute_difference_as_percent_of_the_mean_size": 48.0, "mean_absolute_difference_in_changes_between_members_as_percent_of_their_mean_size": 329.2}}}, {"quantity": "the energy to take up the last ligand from another reagent, in eV", "methods_and_checks": ["A model of a step in thermal atomic layer etching. Materials and reagents are varied systematically, so this pair needn't be a known or workable etch. Each value is the energy of its equation's right side less the left, so a large positive one is a very unfavourable step. What isn't in square brackets is a gas. Each gas is the one written molecule, though some would condense or form dimers, as those of Al and Ga do strongly. Plane-wave PAW DFT, with no zero-point terms. Learned potentials proposed the structures, r²SCAN+rVV10 converged them, and any other method is a single point on those. RPBE has no dispersion term, so can put a state that dispersion binds, as it does a large adsorbed molecule, far too high. This sort missed our check against the temperatures at which chlorosilanes and TiCl₄ begin to etch fluoride powders, which tests only an order. Over 17 cases, the energy of an atom's whole removal from one flat face in r²SCAN+rVV10 put 28 of 38 like pairs (74%) in the measured order, where the mark was 75% and chance gives 50%. Those cases rest on seven slabs, and no other ligand or sort of surface was tested. With two or more ligands on the atom, one search alone can miss a far lower form. "], "members": [{"member": "1", "note": "[surface] + Sn(acac)₂ → [Hf with 1 acac] + SnF(acac). It starts from a rebuilt surface, 0.09 eV below the prepared one in r²SCAN+rVV10, in which the Hf atom has 6 F as neighbours. HSE06-D3(BJ), rev-vdW-DF2 and above all RPBE put the prepared surface below the rebuilt one, which shifts their values wherever only one side is rebuilt.", "r²SCAN+rVV10": -1.23, "HSE06-D3(BJ)": -1.58, "rev-vdW-DF2": -1.47, "ωB97M-V": -1.21}, {"member": "2", "note": "[Hf with 1 acac] + Sn(acac)₂ → [Hf with 2 acac] + SnF(acac). It starts from a rebuilt surface, 0.09 eV below the prepared one in r²SCAN+rVV10, in which the Hf atom has 6 F as neighbours. HSE06-D3(BJ), rev-vdW-DF2 and above all RPBE put the prepared surface below the rebuilt one, which shifts their values wherever only one side is rebuilt. With 2 acac, 1 of the surface's own F has gone to a new site, and that state's energy includes this, on which the methods can differ much.", "r²SCAN+rVV10": -0.72, "HSE06-D3(BJ)": -0.65, "rev-vdW-DF2": -0.53, "RPBE": 0.11, "ωB97M-V": -0.76}, {"member": "3", "note": "[Hf with 2 acac] + Sn(acac)₂ → [Hf with 3 acac] + SnF(acac). It starts from a rebuilt surface, 0.09 eV below the prepared one in r²SCAN+rVV10, in which the Hf atom has 6 F as neighbours. HSE06-D3(BJ), rev-vdW-DF2 and above all RPBE put the prepared surface below the rebuilt one, which shifts their values wherever only one side is rebuilt. With 2 acac, 1 of the surface's own F has gone to a new site, and that state's energy includes this, on which the methods can differ much. By a learned potential, the surface with 3 acac on its Hf atom and 3 F fewer is metastable by about 0.3 eV. Its own record lists a doubt.", "r²SCAN+rVV10": -0.54, "HSE06-D3(BJ)": -0.53, "rev-vdW-DF2": -0.35, "RPBE": 0.66, "ωB97M-V": -0.63}, {"member": "4", "note": "[Hf with 3 acac] + Sn(acac)₂ → [Hf with 4 acac] + SnF(acac). It starts from a rebuilt surface, 0.09 eV below the prepared one in r²SCAN+rVV10, in which the Hf atom has 6 F as neighbours. HSE06-D3(BJ), rev-vdW-DF2 and above all RPBE put the prepared surface below the rebuilt one, which shifts their values wherever only one side is rebuilt. With 4 acac, the Hf atom has moved 2.2 Å from its place in the rebuilt surface, and is already partly removed. By a learned potential, the surface with 3 acac on its Hf atom and 3 F fewer is metastable by about 0.3 eV. Its own record lists a doubt.", "r²SCAN+rVV10": 0.23, "HSE06-D3(BJ)": 0.25, "rev-vdW-DF2": 0.24}]}, {"quantity": "the energy of the whole removal from this site by that reagent, in eV", "methods_and_checks": ["A model of a step in thermal atomic layer etching. Materials and reagents are varied systematically, so this pair needn't be a known or workable etch. Each value is the energy of its equation's right side less the left, so a large positive one is a very unfavourable step. What isn't in square brackets is a gas. Each gas is the one written molecule, though some would condense or form dimers, as those of Al and Ga do strongly. Plane-wave PAW DFT, with no zero-point terms. Learned potentials proposed the structures, r²SCAN+rVV10 converged them, and any other method is a single point on those. RPBE has no dispersion term, so can put a state that dispersion binds, as it does a large adsorbed molecule, far too high. This sort missed our check against the temperatures at which chlorosilanes and TiCl₄ begin to etch fluoride powders, which tests only an order. Over 17 cases, the energy of an atom's whole removal from one flat face in r²SCAN+rVV10 put 28 of 38 like pairs (74%) in the measured order, where the mark was 75% and chance gives 50%. Those cases rest on seven slabs, and no other ligand or sort of surface was tested. With two or more ligands on the atom, one search alone can miss a far lower form. "], "members": [{"member": "1", "note": "[surface] + Sn(acac)₂ → [vacancy] + HfF₃(acac) + SnF(acac). It starts from a rebuilt surface, 0.09 eV below the prepared one in r²SCAN+rVV10, in which the Hf atom has 6 F as neighbours. HSE06-D3(BJ), rev-vdW-DF2 and above all RPBE put the prepared surface below the rebuilt one, which shifts their values wherever only one side is rebuilt.", "r²SCAN+rVV10": 1.68, "HSE06-D3(BJ)": 1.08}, {"member": "2", "note": "[surface] + 2 Sn(acac)₂ → [vacancy] + HfF₂(acac)₂ + 2 SnF(acac). It starts from a rebuilt surface, 0.09 eV below the prepared one in r²SCAN+rVV10, in which the Hf atom has 6 F as neighbours. HSE06-D3(BJ), rev-vdW-DF2 and above all RPBE put the prepared surface below the rebuilt one, which shifts their values wherever only one side is rebuilt.", "r²SCAN+rVV10": 1.18, "HSE06-D3(BJ)": 0.6, "ωB97M-V": 1.22}, {"member": "3", "note": "[surface] + 3 Sn(acac)₂ → [vacancy] + HfF(acac)₃ + 3 SnF(acac). It starts from a rebuilt surface, 0.09 eV below the prepared one in r²SCAN+rVV10, in which the Hf atom has 6 F as neighbours. HSE06-D3(BJ), rev-vdW-DF2 and above all RPBE put the prepared surface below the rebuilt one, which shifts their values wherever only one side is rebuilt. Its own record lists a doubt.", "r²SCAN+rVV10": 1.21, "ωB97M-V": 1.26}, {"member": "4", "note": "[surface] + 4 Sn(acac)₂ → [vacancy] + Hf(acac)₄ + 4 SnF(acac). It starts from a rebuilt surface, 0.09 eV below the prepared one in r²SCAN+rVV10, in which the Hf atom has 6 F as neighbours. HSE06-D3(BJ), rev-vdW-DF2 and above all RPBE put the prepared surface below the rebuilt one, which shifts their values wherever only one side is rebuilt. Its own record lists a doubt.", "r²SCAN+rVV10": 1.25, "ωB97M-V": 1.24}]}]}